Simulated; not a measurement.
{"formula": "Y2Pd3AuSi4", "space_group": "P-4m2", "property": "optical response and colour of a metal", "method": {"name": "r²SCAN", "program": "dft", "known_error": "In our tests on 21 metals, its reflectance near 633 nm missed the measured one by 4 percentage points in the median, but by 19 to 28 in copper, TiN and AuAl₂, and in an earlier test by 38 in VN."}, "notes": ["The spectrum is that of independent particles, without local fields or spin–orbit coupling. The free electrons' damping isn't calculated, but taken as 0.1 eV. The transitions between bands are smeared by 0.1 eV, and their lifetimes, which would smooth peaks and dips, are left out.", "A reflectance is a flat surface's at normal incidence, and the colour is that of its mirror reflection in daylight. They and ε are means over polarisations. The film is free-standing and has that mean ε, and the sunlight is AM1.5G. The sphere is far smaller than the wavelength, and a value for a range is a mean over photon energy.", "The lowest plasmon is taken as the first energy at which ε₁ rises through zero with an ε₂ under 2, or under 5 if that zero is sharp. The strongest peak of energy loss can lie far higher. Over 8 eV ε₁ often grazes zero, so the plasmon can be many eV wide, and another zero could have counted. Its energy hasn't been tested against measurement."], "values": {"unscreened_plasma_energy_of_free_electrons_eV": 5.27, "least_unscreened_plasma_energy_over_polarisations_eV": 4.65, "polarisation_of_plasmon_and_onset": "along c", "lowest_plasmon_eV": 15.52, "interband_onset_eV": null, "reflectance_percent": {"450 nm": 41, "550 nm": 46, "633 nm": 54, "650 nm": 55}, "permittivity_at_633_nm": {"ε1": -3.3, "ε2": 12}, "interband_ε2": {"0.5 eV": 33, "0.75 eV": 33, "1 eV": 25, "1.25 eV": 20, "1.5 eV": 13, "2 eV": 11, "3 eV": 9.8, "5 eV": 7.3}, "plasmonic_quality_−ε1/ε2_at_633_nm": 0.28, "colour_CIELAB": {"L*": 74, "a*": 4, "b*": 8, "C*": 9}, "sunlight_absorbed_by_an_opaque_piece_percent": 41, "daylight_through_a_10_nm_film_percent": 39, "width_of_hyperbolic_range_eV": 0.0, "absorption_of_a_small_sphere_in_water_um2_per_um3": {"400 to 700 nm": 22, "700 to 1350 nm": 6.4}, "mean_interband_ε2_from_800_to_2500_nm": 25}, "structure": {"cell": {"a": 4.152, "c": 10.029}, "sites": [["Y", "2g", 0, 0.5, 0.2473], ["Pd", "1a", 0, 0, 0], ["Pd", "1b", 0.5, 0.5, 0], ["Pd", "1c", 0.5, 0.5, 0.5], ["Au", "1d", 0, 0, 0.5], ["Si", "2g", 0, 0.5, 0.6395], ["Si", "2g", 0, 0.5, 0.8699]], "relaxed_in": "r²SCAN", "starting_structure": "a guess, made by putting other elements into another crystal's structure, and relaxing or resizing it with learned potentials"}, "ground_state": {"method": "r²SCAN", "program": "dft", "energy_above_hull_meV_per_atom": 0, "magnetic_order": "none"}, "notes_on_the_results": {"notes": ["The free electrons' plasma energy is 5.27 eV (4.6 across c and 6.3 along c). The plasmon is given for light polarised along c, where the crystal conducts best. That polarisation's ε₁ first rises through zero at 2.81 eV, but with an ε₂ of 6.2 that is too damped to count as a plasmon. The lowest zero that is sharp, or has little loss, is the plasmon at 15.52 eV.", "For light polarised along c, the ε₂ of the transitions between bands is already over 1 at 0.3 eV, the lowest energy that is looked at, so no onset is given. A clear window, in which it stays under 1 just above the plasmon, is looked for only where the plasmon lies under 5 eV.", "At 633 nm, by axis, ε is −1.5 + 14i across c and −7.1 + 8.2i along c. Depending on the polarisation, it reflects 50% across c and 62% along c, a contrast of 12 points.", "The absorption of a small sphere of it in water has no strong, clear peak between 0.5 and 5 eV, but rises to 51 μm² per μm³ by 5 eV. The sphere's plasmon needs ε₁ near −3.5 and a small ε₂.", "From 2.22 eV to 2.81 eV, ε₁ is negative for one polarisation and positive for another, and that is the widest of several such stretches. But to count as hyperbolic it has to be larger in size than ε₂ in both, and no such range is 0.05 eV wide. Within that stretch it comes nearest at 2.56 eV, where ε is 2.9 + 12i across c and −1.7 + 6.7i along c."]}, "run_times": {"this_property": ["r²SCAN single point with independent-particle optics (10 atoms, 384 k-points, 192-point k-mesh for the optics, 135 bands, k·p interpolation between the k-points): 90 s on 4 vCPUs (AMD EPYC)."]}}